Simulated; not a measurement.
{"formula": "LiF", "space_group": "Fm-3m", "property": "band gap", "method": {"name": "HSE06, without phonons or spin–orbit coupling, but for the values that name the coupling", "program": "dft"}, "caution": "The crystal's structure or ground state is in some doubt; see the notes after the results.", "values": {"band_gap_eV": 11.67, "gap_type": "direct", "valence_top_at": "Γ", "conduction_bottom_at": "Γ", "least_direct_gap_eV": 11.67, "band_gap_with_spin_orbit_eV": 11.65}, "measured": ["The measured band gap is 14.2 eV, at an unstated temperature, taken here to be of the form with space group Fm-3m (quoted by Jana and Śmiga, arXiv:2611.38481, 2026).", "The measured optical gap is 12.61 eV, at an unstated temperature, taken here to be of the form with space group Fm-3m (quoted by Sharma and Sierka, Journal of Chemical Theory and Computation, 2024).", "A measured gap includes the effects of vibrations and of spin–orbit coupling, which usually narrow it, and an optical one is lower again by the exciton's binding. Where the gap is indirect, a value that isn't said to be direct or indirect may be the lowest direct gap.", "A measured optical gap includes the effect of vibrations, which usually narrow it, by as much as 1 eV in the widest gaps. The exciton's binding lowers it too, and only some calculations include that. It can lie above a calculated one where the gap is indirect or forbidden, or where it is read from a Tauc plot, which depends on the kind of transition that is assumed.", "Measured: band gap 13.6 eV (direct, at zone centre).", "Measured: band gap 13.7 eV (single crystal, direct).", "Measured: band gap 13.6 eV (NaCl structure).", "Measured: band gap 13.7 eV (single crystal, optical absorption).", "Measured: band gap 13.7 eV (rock salt, mostly low-temperature values)."], "structure": {"cell": {"a": 3.99}, "sites": [["Li", "4a", 0, 0, 0], ["F", "4b", 0.5, 0.5, 0.5]], "relaxed_in": "r²SCAN", "starting_structure": "a measured one from the Crystallography Open Database"}, "ground_state": {"method": "r²SCAN", "program": "dft", "energy_above_hull_meV_per_atom": 0, "band_gap_eV": 10.33, "magnetic_order": "none"}, "notes_on_the_results": {"notes": ["The gap with spin–orbit coupling is HSE06's, less the 0.02 eV that the coupling takes from the gap in r²SCAN on this structure.", "The remaining notes are on the crystal's structure and ground state.", "Learned potentials relaxed some other structures of this formula and put them higher, and DFT didn't calculate them, so one may still be lower."], "on_the_method": {"known_error": "In our tests on 19 halides to which it gave over 6 eV, HSE06 was 2 eV narrower than the measured gap on average."}}, "run_times": {"this_property": ["HSE06 single point with band energies (2 atoms, 7×7×7 k-mesh, bands at 2 k-points): 4 s on 16 vCPUs (AMD EPYC).", "r²SCAN+SOC single point with band energies (2 atoms, 8×8×8 k-mesh, with a search for the band edges over many further k-points): 6 s on 4 vCPUs (AMD EPYC).", "Together these used 88 vCPU-seconds.", "Of these, the runs added for a study of the band edges with spin–orbit coupling (methods run: r²SCAN+SOC) used 24 vCPU-seconds.", "A calculation may also rest on runs that weren't added for it."]}}